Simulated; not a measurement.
{"formula": "Ca2BiF", "space_group": "P2_1/c", "property": "point defect", "of": {"defect": "Sn on Bi's site"}, "method": {"name": "r²SCAN+rVV10 supercell at one k-point, searched from several starting structures in PBEsol, corrected for its size, and set against HSE06's band edges", "program": "VASP 6.6.1, with our DFT code for the band edges and the permittivity, and pydefect 0.10.1 for the correction", "known_error": "Twenty-four acceptors' levels were 0.26 eV from measured ones on average, and mostly too deep, and localised holes were up to 0.8 eV too deep; formation energies were 0.5 eV off for Schottky and Frenkel pairs, nearly all in halides, and a like calculation of neutral oxygen vacancies was 0.8 eV off."}, "notes": ["Charges from +3 to −1 were calculated, in a supercell of 48 atoms whose images lie 9.7 Å apart. There, at one mean-value k-point, away from Γ, VASP relaxed 18 defect structures with PBEsol, and then, with r²SCAN+rVV10, the best at each charge that the defect held. A relaxation stops, often at its first step in the second functional, once it is predicted to gain under 4 meV more in the first or 8 meV in the second, and that gain is counted. One that runs out of steps may have up to 50 meV left. The size correction (after Kumagai and Oba) uses a static permittivity of 13 to 29 by axis.", "Only the nearest neighbours are listed, so longer bonds may be left out.", "The remaining notes are on the crystal's structure and ground state.", "Without spin–orbit coupling, the gap in r²SCAN+rVV10 of a compound of Pb, Bi or Po can be far wider than the real one, as it is in PbTe and Bi₂Te₃.", "With spin–orbit coupling a gap in r²SCAN+rVV10 is usually too narrow, so it needn't be nearer the real one than the gap without."], "caution": "Some of these results are doubtful; see the notes after them.", "structure": {"cell": {"a": 9.001, "b": 6.67, "c": 7.064, "beta": 101.91}, "sites": [["Ca", "4e", 0.0428, 0.2398, 0.3807], ["Ca", "4e", 0.3574, 0.5064, 0.2185], ["Bi", "4e", 0.2821, 0.5113, 0.688], ["F", "4e", 0.0993, 0.0449, 0.6561]], "relaxed_in": "r²SCAN+rVV10", "starting_structure": "a calculated one from the Alexandria database"}, "values": {"host_band_gap_eV": 1.56, "stable_charges": [0, -1], "further_charges_may_be_stable": true, "transition_levels": [{"charges": "0/-1", "above_valence_band_eV": 0.58, "below_conduction_band_eV": 0.97, "kind": "hole localised at the defect"}], "formation_energy_with_fermi_level_at_valence_band_top_eV": {"+1": 0.81, "0": 0.54, "-1": 1.12}, "formation_energy_with_fermi_level_in_mid_gap_eV": 0.34, "growth_for_these_energies": {"favours_the_defect": "most", "chemical_potentials_from_elements_at_0_K_eV": {"Sn": -0.98, "Bi": -1.69}, "in_equilibrium_with": ["the phases into which the crystal would decompose, in its place", "solid Ca₅Bi₃F (structure by analogy)", "solid Ca₅Sn₃F (structure by analogy)"]}, "unpaired_electrons": {"0": 1, "-1": 0}, "capture_of_a_carrier": {"charge_before": 0, "captures": "electron", "zero_phonon_line_eV": 0.97, "relaxation_energy_eV": 0.4, "mean_phonon_energy_meV": 26, "huang_rhys_factor": 15.4, "classical_barrier_to_nonradiative_capture_eV": 0.2, "emission_peak_if_radiative_eV": 0.57, "emission_width_at_300_K_eV": 0.35}}, "ground_state": {"method": "r²SCAN+rVV10", "program": "our DFT code", "energy_above_hull_meV_per_atom": 18, "magnetic_order": "none"}, "notes_on_the_results": {"notes": ["Aligned by the mean electrostatic potential, HSE06's valence-band top lies 0.11 eV below r²SCAN+rVV10's, and its conduction-band bottom level with r²SCAN+rVV10's, whose gap is 1.45 eV with the supercell's settings. These values leave out spin–orbit coupling, which narrows the ground state's gap by 0.42 eV. Unless it is said below, a deep level stays put while those edges move, so its depth changes by that edge's shift.", "At the level (0/−1) the hole is localised on and around one Sn (one with 8 Ca neighbours). Its energy is taken from the orbital that it empties, in the distorted cell with that orbital filled, since r²SCAN would spread it out, and moves with the valence-band top from r²SCAN to HSE06. It isn't known whether the defect can turn positive, since no starting structure put a second hole into the first one's distortion.", "At a charge of −1, it has 8 Ca at 3.13 to 3.47 Å and 3 F at 3.51 to 3.86 Å, where Bi had 8 Ca at 3.18 to 3.67 Å and 3 F at 3.50 to 3.82 Å. At a charge of 0 the defect has the localised hole. 45% of its orbital is on one Sn, with 20% on one Bi, 4.7 Å away. The Sn's 8 bonds to Ca, of 3.13 to 3.47 Å, lengthen by between 0.02 and 0.25 Å.", "These energies put the crystal 18 meV per atom above its competing phases of other formulas, which is within the functional's error, so it is taken as level with them, which narrows the chemical potentials' range or fixes them.", "At a charge of 0 the defect can capture an electron from the conduction-band bottom, which frees 0.97 eV. The atoms then move, by 3.0 amu^½ Å in mass-weighted distance, and give 0.40 eV to phonons, so the emission peaks at 0.57 eV. Of that relaxation, 0.15 eV is the correction for the cell's size, mostly for the ions' polarisation beyond it. The motion and its forces are only those within the cell. By the forces that set off that motion, the phonons' mean energy is 26 meV, and so the Huang–Rhys factor is 15. That makes the band 0.24 eV wide at half its height in the cold, and 0.35 eV at 300 K. The two states' parabolas cross 0.20 eV up, which is the classical barrier to capture without light. Any error in HSE06's gap passes into these energies. Stiff modes rule the phonons' mean energy, so the Huang–Rhys factor is a lower bound. In our tests in GaN, this method's emission peaks were 0.15 to 0.9 eV too low.", "F₂ is taken as no richer than at 1000 K and 1 bar, and all else is at 0 K. With the Fermi level less than 0.44 eV below the conduction-band bottom its energy is below zero, so it would form until it had pushed the Fermi level back."]}, "run_times": {"this_property": ["Our DFT code, r²SCAN single point (16 atoms, 24 k-points): 14 s on 4 vCPUs (AMD EPYC).", "Our DFT code, r²SCAN single point (16 atoms, 90 k-points): 11 s on 16 vCPUs (AMD EPYC).", "Our DFT code, r²SCAN single point with band energies (16 atoms, 24 k-points, bands at 74 k-points): 17 s on 16 vCPUs (AMD EPYC).", "Our DFT code, r²SCAN single point with band energies, 3 runs (16 atoms): from 17 s (24 k-points, bands at 10 k-points) to 24 s (24 k-points, bands at 22 k-points) on 4 vCPUs (AMD EPYC), summing to 62 s.", "Our DFT code, HSE06 single point with band energies (16 atoms, 40 k-points, bands at 2 k-points): 2.1 min on 32 vCPUs (AMD EPYC).", "Our DFT code, r²SCAN DFPT Γ-point phonons, permittivity and Born charges with their ground state (16 atoms, 36 k-points, 100-point k-mesh for the density and further k-points of its own for the field's response): 2.0 min on 16 vCPUs (AMD EPYC).", "pydefect, finite-size charge corrections, 27 runs: 2 to 4 s each on 4 vCPUs (AMD EPYC), summing to 65 s.", "Its runs, timed or not, include those on the perfect crystal, and any on an element, but not those behind its hull of competing phases."]}}